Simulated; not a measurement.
{"formula": "KNd(SO4)2·H2O", "space_group": "P2_1/c", "property": "point defect", "of": {"defect": "O vacancy", "site_is_one_of": [["O", "4e", 0.0483, 0.746, 0.0688], ["O", "4e", 0.0668, 0.7112, 0.3122], ["O", "4e", 0.0994, 0.049, 0.3868], ["O", "4e", 0.1743, 0.5211, 0.2113], ["O", "4e", 0.3027, 0.5412, 0.5278], ["O", "4e", 0.3329, 0.6082, 0.8333], ["O", "4e", 0.4036, 0.0831, 0.6128], ["O", "4e", 0.4671, 0.6742, 0.2983], ["O", "4e", 0.4755, 0.2634, 0.9555]]}, "method": {"name": "DD-RSH-CAM supercell at one k-point, with the atoms held where r²SCAN left them after a search in PBEsol, and corrected for its size", "program": "VASP 6.6.1, with our DFT code for the band gap and the permittivities, and pydefect 0.10.1 for the correction", "known_error": "Seven anion vacancies' levels were 0.2 eV from measured ones on average."}, "notes": ["Only the nearest neighbours are listed, so longer bonds may be left out.", "In our tests on nine oxides of Zn, Cd or main-group metals, DD-RSH-CAM's gap was always wider than the measured one, by 0.7 eV on average. So this gap may be too wide, and levels may lie nearer one edge or both than is given.", "The remaining notes are on the crystal's structure and ground state.", "Nd is calculated as trivalent, with its 4f electrons held in the core, so their moment and levels are left out. Its PAW file is pslibrary's, regenerated with an added f projector that was set by agreement with VASP.", "The gap in r²SCAN is usually too narrow, but the 4f levels that are left out, above all Pr's and Tb's, can really lie inside a wide gap, and make the real one narrower still."], "caution": "Some of these results are doubtful; see the notes after them.", "values": {"host_band_gap_eV": 10.41, "stable_charges": [0, -2], "transition_levels": [{"charges": "0/-2", "above_valence_band_eV": 7.84, "below_conduction_band_eV": 2.58}]}, "structure": {"cell": {"a": 10.061, "b": 8.497, "c": 10.285, "beta": 118.18}, "sites": [["K", "4e", 0.2149, 0.1845, 0.1907], ["Nd", "4e", 0.2653, 0.6602, 0.0363], ["H", "4e", 0.2734, 0.5147, 0.4254], ["H", "4e", 0.4015, 0.4937, 0.5868], ["S", "4e", 0.0467, 0.6313, 0.1771], ["S", "4e", 0.4822, 0.687, 0.8923], ["O", "4e", 0.0483, 0.746, 0.0688], ["O", "4e", 0.0668, 0.7112, 0.3122], ["O", "4e", 0.0994, 0.049, 0.3868], ["O", "4e", 0.1743, 0.5211, 0.2113], ["O", "4e", 0.3027, 0.5412, 0.5278], ["O", "4e", 0.3329, 0.6082, 0.8333], ["O", "4e", 0.4036, 0.0831, 0.6128], ["O", "4e", 0.4671, 0.6742, 0.2983], ["O", "4e", 0.4755, 0.2634, 0.9555]], "relaxed_in": "r²SCAN", "starting_structure": "a calculated one from the Materials Project"}, "ground_state": {"method": "r²SCAN", "program": "our DFT code", "energy_above_hull_meV_per_atom": 2, "magnetic_order_without_4f_moments": "none"}, "notes_on_the_results": {"notes": ["Charges from +2 to −2 were calculated, in a supercell of 120 atoms whose images lie 10.5 Å apart. There, at one mean-value k-point, away from Γ, VASP relaxed 14 defect structures with PBEsol, and then, with r²SCAN, the best at each charge that the defect held. A relaxation stops, often at its first step in the second functional, once it is predicted to gain under 4 meV more in the first or 8 meV in the second, and that gain is counted. One that runs out of steps may have up to 50 meV left. The size correction (after Kumagai and Oba) uses a static permittivity of 6.6 to 8.0 by axis. Of the nine sites that O has, only three were calculated.", "VASP then ran DD-RSH-CAM on three of the defect's structures and on the perfect cell, with the atoms held. Those are the states that were stable in r²SCAN or might become so, and the hybrid hasn't tested any other charge. The valence-band top is the perfect cell's highest level, moved by r²SCAN's step from its k-point to the true top, and the gap of 10.4 eV is DD-RSH-CAM's by our DFT code. The 4f electrons of Nd are held in the core, so any band edge, level or trapping that they would bring is left out. DD-RSH-CAM's share of exact exchange falls from 100% at short range to 40% at long range, which is the inverse of the crystal's electronic permittivity, and is half way between at 0.3 Å.", "As the Fermi level rises through the gap, the defect's charge goes from 0 to −2. (0/−2) lies 7.84 eV above the valence-band top and 2.58 eV below the conduction-band bottom. It takes more than one electron at once (negative U), and there the charge −1 lies 2.01 eV higher. No positive state was found to be stable in the gap.", "Counting from the valence-band top, the study from r²SCAN's energies, in HSE06's gap of 7.5 eV, has (0/−2) at 5.52 eV. That puts (0/−2) 2.01 eV below HSE06's conduction-band bottom.", "At a charge of 0, its 2 nearest H (at first 0.98 Å away) move by 0.4 to 0.6 Å inwards. At a charge of −2, one O atom nearby moves 1.3 Å, and then has 1 H at 1.00 Å, while 2 other O atoms move 0.7 to 1.0 Å.", "At a charge of −2, DD-RSH-CAM leaves a force of 2.7 eV/Å, net of any in the perfect cell, on an atom, so that state might gain up to some tenths of an eV by relaxing.", "It didn't settle on every site, so a lower one may have been missed."]}, "run_times": {"this_property": ["Our DFT code, r²SCAN DFPT permittivity and Born charges with their ground state (60 atoms, 16 k-points): 10 min on 16 vCPUs (Intel Xeon).", "Our DFT code, RPA@r²SCAN dielectric matrix at one q-point with its ground state (60 atoms, 1 k-point, 3,233 empty bands, 100 eV screening cutoff): 3.0 min on 16 vCPUs (Intel Xeon).", "Our DFT code, DD-RSH-CAM single point (60 atoms, 8 k-points): 2.9 min on 32 vCPUs (Intel Xeon).", "Our DFT code, r²SCAN single point (60 atoms, 16 k-points): 17 s on 16 vCPUs (Intel Xeon).", "Our DFT code, HSE06 single point (60 atoms, 8 k-points): 2.2 min on 32 vCPUs (AMD EPYC).", "Our DFT code, r²SCAN single point with band energies (60 atoms, 36 k-points, bands at 4 k-points): 14 s on 16 vCPUs (AMD EPYC).", "Our DFT code, r²SCAN DFPT Γ-point phonons, permittivity and Born charges with their ground state (60 atoms, 16 k-points): 63 min on 16 vCPUs (AMD EPYC).", "pydefect, finite-size charge corrections, 15 runs: 2 to 3 s each on 4 vCPUs (AMD EPYC), summing to 34 s.", "Its runs, timed or not, include those on the perfect crystal, and the semilocal search for the defect's structures."]}}